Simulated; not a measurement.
{"formula": "Y5Cu4Au", "space_group": "P4/mmm", "property": "orbital make-up of the electronic states", "method": {"name": "r²SCAN, with Löwdin's projections of the states", "program": "our DFT code", "known_error": "In our tests on 61 crystals, our DFT code and VASP agreed within 0.05 eV on a centre and 1 point on a share nine times in ten, but another choice of orbitals often changes a share by 10 to 60% of itself, and typically moves a centre by 0.1 eV, or by 0.3 for an early metal's d and 0.7 for a metal's p."}, "notes": ["Our DFT code projects the states on free atoms' orbitals, made orthogonal by Löwdin's method, and our own script averages over energy, so counts and shares are approximate.", "A shell's centre is the mean energy of the middle 80% of its filled states, over all its element's atoms, and its marks are the means around their 10% and 90% points. Its count includes its share of the bonds, so a formally empty shell has one too.", "Energies are from the Fermi level, and states are counted down to −12 eV, or −17 for Y 4d. A shell may have gaps between its marks, so its centre is a mean and needn't be a level. Weight in a distant band can pull a mark far out, and the centre too.", "Densities of states are of both spins, and are converged to about 5%, except beside narrow peaks and in dips. Those at the Fermi level are averaged over about 0.1 eV, so beside a steep edge they take in its tail.", "The rest of the states lies in shells that aren't named, such as most elements' outer s, or in no orbital, as between the atoms. Most metals' empty p shells aren't projected on, so their neighbours' counts and shares take in part of that weight.", "The d shell of Y is wide enough to take in part of the neighbours' states, so its weight in the filled states and at the Fermi level can be too high.", "These states are calculated without spin–orbit coupling, which would split Au 5d."], "values": {"filled_shells": {"Y 4d": {"electrons_per_atom": 2.2, "centre_eV": -2.04, "lower_mark_eV": -4.5, "upper_mark_eV": -0.3}, "Cu 3d": {"electrons_per_atom": 9.7, "centre_eV": -3.12, "lower_mark_eV": -3.5, "upper_mark_eV": -2.7}, "Au 5d": {"electrons_per_atom": 9.6, "centre_eV": -5.17, "lower_mark_eV": -5.7, "upper_mark_eV": -4.2}}, "states_at_the_fermi_level_per_eV_per_atom": 0.53, "mean_states_per_eV_per_atom_in_ranges_from_the_fermi_level": {"−1.5 to 0 eV": 0.59, "−0.3 to 0 eV": 0.57, "0 to 0.3 eV": 0.56, "0 to 1.5 eV": 0.72}, "shares_at_the_fermi_level_percent": {"Y 4d": 65, "Cu 3d": 7, "Au 5d": 1, "the rest": 27}, "states_at_the_fermi_level_per_eV_per_atom_of_its_element": {"Y 4d": 0.68, "Cu 3d": 0.092, "Au 5d": 0.071}}, "structure": {"cell": {"a": 3.493, "c": 17.43}, "sites": [["Y", "1a", 0, 0, 0], ["Y", "2g", 0, 0, 0.1975], ["Y", "2g", 0, 0, 0.3947], ["Cu", "2h", 0.5, 0.5, 0.0982], ["Cu", "2h", 0.5, 0.5, 0.2953], ["Au", "1d", 0.5, 0.5, 0.5]], "relaxed_in": "r²SCAN", "starting_structure": "a calculated one from the Alexandria database"}, "ground_state": {"method": "r²SCAN", "program": "our DFT code", "energy_above_hull_meV_per_atom": 27, "magnetic_order": "none"}, "notes_on_the_results": {"notes": ["Within 1.5 eV of the Fermi level the density of states, per eV and atom and averaged over about 0.1 eV, is highest (1.48) at +0.70 eV. It stays above half of that from +0.43 to +0.97 eV. Within 1.5 eV of the Fermi level it is lowest (0.11) at +1.25 eV."]}, "run_times": {"this_property": ["Our DFT code, r²SCAN single point with density of states (10 atoms, 300 k-points, 1,444-point k-mesh for the density of states): 29 s on 16 vCPUs (AMD EPYC)."]}}